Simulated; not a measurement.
{"formula": "YMg", "space_group": "Pm-3m", "property": "the elastic constants, and the bulk, shear and Young's moduli, in a hybrid", "method": {"name": "small strains in a hybrid, starting from the crystal as relaxed in r²SCANh", "program": "dft", "run_in": "r²SCANh", "as_run": ["The DFT code strained the relaxed crystal in r²SCANh. Its stresses are corrected for a coarse k-mesh by runs of r²SCAN. r²SCAN has next to no gap there, so that correction is rough. With unscreened exchange a metal's shear constants may be further off."], "in_general": "The crystal is strained slightly along each independent direction, in the hybrid that relaxed it and its own magnetic order. Each cell's atoms are relaxed on a coarse k-mesh, and r²SCAN's change of stress on a fine one corrects for that, except in a magnetic or correlated insulator, or where a strain nearly closes r²SCAN's gap. The moduli are Hill's means at 0 K. The DFT code relaxes the crystal and each strained cell's atoms, and gives the stresses. Our own scripts combine them and fit the constants.", "caveats": ["Those differ slightly, which adds to the error of any difference between the runs, and can by itself fail a check."]}, "caution": "Some of these results are doubtful; see the notes after them.", "values": {"bulk_modulus_in_GPa": 45, "shear_modulus_in_GPa": 27, "Young's_modulus_in_GPa": 68}, "structure": {"cell": {"a": 3.82}, "sites": [["Y", "1a", 0, 0, 0], ["Mg", "1b", 0.5, 0.5, 0.5]], "relaxed_in": "r²SCANh", "starting_structure": "a measured one from the Crystallography Open Database"}, "notes_on_the_results": {"notes": ["The DFT code strained the relaxed crystal in r²SCANh. Its stresses are corrected for a coarse k-mesh by runs of r²SCAN. r²SCAN has next to no gap there, so that correction is rough. With unscreened exchange a metal's shear constants may be further off.", "Elastic constants in GPa (atoms relaxed under strains of about 2%): C₁₁ = 61.4, C₁₂ = 36.6, C₄₄ = 45.6.", "A polycrystal, by Hill's mean: bulk modulus 44.9 GPa, shear modulus 27.2 GPa, Young's modulus 67.9 GPa, Poisson's ratio 0.25. The crystal is so anisotropic that the mean is only a rough guide, since Reuss's and Voigt's bounds put the shear modulus between 22.1 and 32.3 GPa.", "With 1,372 k-points on the coarse mesh in place of 864, the bulk and shear moduli are 44.8 and 27.3 GPa, and single strains' stiffnesses move by up to 1%.", "Held at the hybrid's lattice and not its own, and with its atoms relaxed, r²SCAN gives a bulk modulus of 43.7 GPa and a shear modulus of 25.5 GPa."], "on_the_method": {"caveats": ["With 1,372 k-points on the coarse mesh in place of 864, the bulk and shear moduli are 44.8 and 27.3 GPa, and single strains' stiffnesses move by up to 1%."]}}, "run_times": {"this_calculation": ["r²SCAN relaxation in a fixed cell for the elastic constants (2 atoms, 21×21×21 k-mesh, 1 step): 6 s on 4 vCPUs (AMD EPYC).", "r²SCAN relaxation in a fixed cell for the elastic constants, 2 runs (2 atoms, 21×21×21 k-mesh, 1 step): 12 to 14 s each on 16 vCPUs (Intel Xeon).", "r²SCANh relaxation in a fixed cell for the elastic constants, 2 runs (2 atoms, 864 k-points, 1 step): 85 s to 2.3 min each on 16 vCPUs (Intel Xeon).", "r²SCAN single point for the elastic constants, 4 runs (2 atoms): from 6 s (864 k-points) to 7 s (1,372 k-points) on 4 vCPUs (AMD EPYC), summing to 25 s.", "r²SCAN single point for the elastic constants, 2 runs (2 atoms, 21×21×21 k-mesh): 15 to 16 s each on 4 vCPUs (AMD EPYC).", "r²SCANh single point for the elastic constants, 2 runs (2 atoms, 1,372 k-points): 47 to 68 s each on 16 vCPUs.", "Together these used 1.7 vCPU-hours."]}}